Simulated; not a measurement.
{"formula": "In2TeSe2", "space_group": "I4_1md", "property": "infrared spectrum", "method": {"name": "r²SCAN+rVV10, from the harmonic vibrations at Γ and the Born charges, with the response to a field in r²SCAN", "program": "dft", "known_error": "In our tests of r²SCAN on 200 measured infrared and Raman lines of 41 crystals, half of the frequencies were within 1.6% and nine in ten within 7%, soft ones worst, but no intensity was compared with a measurement."}, "notes": ["By symmetry, the optical modes are 5B1 + 2B2, seen in Raman spectra alone; 4A1 + 7E, seen in both Raman and infrared spectra; and 2A2, seen in neither.", "The lines are at their harmonic, transverse frequencies. Stability away from Γ wasn't calculated. Only some are described one by one, mostly the strongest. Intensities are areas, averaged over directions and for a mole of the formula as it's written. A relative one has the largest as 100, and is null where symmetry forbids the line. Brackets give the direction of the field that is absorbed. Only the main shares of the kinetic energy are given. A line with no motion named may still stretch bonds.", "The values leave out spin–orbit coupling.", "The remaining notes are on the crystal's structure and ground state.", "The gap in r²SCAN+rVV10 is typically 20 to 30% too narrow, by our tests.", "With spin–orbit coupling a gap in r²SCAN+rVV10 is usually too narrow, so it needn't be nearer the real one than the gap without."], "values": {"infrared_active_lines": 11, "strongest_line_cm-1": 166, "its_intensity_km_per_mol": 384, "total_intensity_km_per_mol": 680, "highest_polar_longitudinal_frequency_cm-1": 239, "lines": [{"frequency_cm-1": 29, "symmetry": "B2", "relative_intensity": null, "raman_active": true, "kinetic_energy": "In 63%, Se 37%"}, {"frequency_cm-1": 87, "symmetry": "A1 (∥ c)", "relative_intensity": 3, "raman_active": true, "kinetic_energy": "In 51%, Te 30%, Se 19%"}, {"frequency_cm-1": 154, "symmetry": "E (⊥ c)", "relative_intensity": 3, "raman_active": true, "kinetic_energy": "Se 52%, Te 43%"}, {"frequency_cm-1": 166, "symmetry": "E (⊥ c)", "relative_intensity": 100, "raman_active": true, "kinetic_energy": "In 47%, Se 41%", "motion": "stretches In–Se"}, {"frequency_cm-1": 192, "symmetry": "A1 (∥ c)", "relative_intensity": 35, "raman_active": true, "kinetic_energy": "Se 70%, In 30%", "motion": "stretches In–Se"}, {"frequency_cm-1": 198, "symmetry": "E (⊥ c)", "relative_intensity": 9, "raman_active": true, "kinetic_energy": "Se 61%, In 38%", "motion": "stretches In–Se"}, {"frequency_cm-1": 213, "symmetry": "E (⊥ c)", "relative_intensity": 11, "raman_active": true, "kinetic_energy": "In 51%, Se 42%", "motion": "stretches In–Se"}, {"frequency_cm-1": 231, "symmetry": "A1 (∥ c)", "relative_intensity": 12, "raman_active": true, "kinetic_energy": "In 62%, Se 31%", "motion": "stretches In–Se and In–Te"}, {"frequency_cm-1": 232, "symmetry": "B1", "relative_intensity": null, "raman_active": true, "kinetic_energy": "Se 57%, In 38%", "motion": "stretches In–Se"}], "all_absorbing_lines_cm-1": [37, 40, 65, 87, 147, 154, 166, 192, 198, 213, 231], "their_relative_intensities": [1, 1, 1, 3, 1, 3, 100, 35, 9, 11, 12]}, "structure": {"cell": {"a": 7.698, "c": 11.449}, "sites": [["In", "8b", 0, 0.23, 0], ["Te", "4a", 0, 0, 0.5946], ["Se", "8b", 0, 0.2457, 0.2263]], "relaxed_in": "r²SCAN+rVV10", "starting_structure": "a calculated one, made by putting other elements into a structure from the Materials Project or the Crystallography Open Database and relaxing it with the learned potential PET-OMat"}, "ground_state": {"method": "r²SCAN+rVV10", "program": "dft", "energy_above_hull_meV_per_atom": 7, "magnetic_order": "none"}, "notes_on_the_results": {"notes": ["The Born charges, as means over directions and each element's atoms, are 2.51 for In, −1.33 for Te and −1.84 for Se."]}, "run_times": {"this_property": ["r²SCAN+rVV10 finite-difference Γ-point phonons with their ground state (10 atoms, 75 k-points): 5.5 min on 16 vCPUs (Intel Xeon).", "r²SCAN DFPT permittivity and Born charges with their ground state (10 atoms, 75 k-points, 144-point k-mesh for the field's response in a reduced basis): 2.8 min on 16 vCPUs (AMD EPYC).", "Together these used 2.2 vCPU-hours."]}}